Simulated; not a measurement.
{"what": "Modifying a surface, as before an etch: N replaced by 3 Cl, on a rearranged form of bare β-Si₃N₄(0001)", "coverage": "1 exchange in the cell, which is 0.7 per nm², or 1/3 for each (1×1) cell of the unreconstructed face", "series": "The coverage changes, through 1, 2, 3, 4 and 6 in the cell.", "method": "Plane-wave PAW DFT in our DFT code, with a smooth cutoff centred on 570 eV, a Γ-centred 2×2 mesh, a dipole correction, and Gaussian smearing of 0.02 eV, extrapolated to zero. Slabs and gases were relaxed in r²SCAN+rVV10. RPBE, rev-vdW-DF2 and HSE06 are single points on the r²SCAN+rVV10 structures and lattice, and of those only rev-vdW-DF2 has dispersion. The cell keeps the untreated lattice, so a modified layer can be strained. Energies have no zero-point, thermal or spin–orbit terms, and none is a barrier. Each slab's energy had a search for lower electronic states, spin-polarised ones included (a lighter one in HSE06). Each gas is the lowest of a few shapes, in each functional's own lowest spin, which needn't be the measured ground state.", "starting_surface": "H₁₈N₆₀Si₄₅, over 149.9 Å². The slab was cut from the bulk crystal, with five atomic planes. Its lowest layers are held at the bulk's places, and their cut bonds are capped with H. Its top was annealed with the learned potential PET-MAD-S 1.6, and r²SCAN+rVV10 then chose among several forms. This is the cleaved face, whose threefold Si and twofold N atoms have states in the gap. The crystal's own narrow channels run straight through the slab, to its held back. All that, and any count in its name, describes the surface as it was first made. A further search with nothing added, on learned potentials and then in DFT, found a rearranged form, which is the start here. Its energy against the first, in eV a cell, is -1.51 in r²SCAN+rVV10, -1.93 in RPBE and -1.71 in rev-vdW-DF2. Back bonds broken: 3 Si–N. New ones: 9 Si–N. Pairs of tetrahedra that share an edge, which may be unusually reactive: 9, against 0 at first. Atoms other than H, N, O, S and halogens that lie over 1.2 Å from the first places that they best match: 3 Si (up to 2.2 Å). A real surface needn't have this form.", "search": "Basin hopping with short anneals, on the learned potentials PET-MAD-XS and PET-MAD-S (1.6), which have no spin, tried 4,665 structures, with the added atoms on the surface, in its bonds and beneath it. The lowest from a search that began on the surface as it was first made was a start and a candidate too. The lowest structures with other added elements were also tried here, first on a learned potential. The surface's own atoms could move, but none was added or lost beyond the exchange, which fixes only the net composition. A structure didn't count if a molecule had come off, if two like added atoms had bonded, if one lay among the held atoms, or if it stood over 6 Å above the starting top. DFT calculated 17 of them and relaxed 10, with PET-MAD-S choosing the optimiser's steps. The lowest in this cell needn't be the real surface's form, nor one that it can reach.", "known_errors": "This surface's values haven't been checked against measurements. On elemental metals, r²SCAN+rVV10 overbound 14 measured adatoms by a mean 12% of their bonds (0.41 eV), and RPBE erred by 5%. Against nine measured enthalpies of reactions among main-group gases, the bare electronic energies were off by a mean 2% (0.16 eV) in r²SCAN+rVV10, 8% in RPBE, 5% in rev-vdW-DF2 and 2% in HSE06. Against four of tungsten's fluorides, which also lack spin–orbit coupling, r²SCAN+rVV10 overbound by a mean 7% (0.9 eV). Removal energies haven't been checked against measurements, and aren't etch rates. They can jump by several eV between coverages, with how well the hole heals. Of about 1,600 whose remaining atoms another calculation also reached, a fifth were over 10% lower with the rest in its lowest known form. RPBE's removal energies can be far below the others'. In one test each on Si, TiN and HfO₂, relaxing the slabs in RPBE at its own volume raised them by 1, 5 and 19% (up to 0.65 eV), which closed under a fifth of that difference. A second search, twice as hard and from another seed, ended over 0.05 eV a cell above or below the first in 3 of 78 plain overlayers, and in 33 of 76 rebuilt layers. Those 33 differed by a median 3% of the mean reaction energy (0.04 eV), and four by over 10%. On the same structures and one k-point, VASP differed from our DFT code by a mean 0.7% in both 173 reaction energies (0.01 eV) and 100 removal energies (0.03 eV). Lower structures can still have been missed. A rebuilt layer's shift of levels depends on the structure that its search ended in, which all the methods share. In 76 such layers a second search moved it by a mean 22% (0.24 eV) in r²SCAN+rVV10, and by up to 2 eV, with a change of sign. It moved 78 plain overlayers' shifts by a mean 4%, and seven of those by 0.05 to 0.5 eV.", "lowest_structure_in_r²SCAN+rVV10": "Back bonds broken in the cell, besides those of the atoms that were exchanged: 2. Added atoms that lie beneath a neighbour: 0. Atoms other than H, N, O, S and halogens that lie over 1.2 Å from the starting places that they best match: 1 Si (up to 1.5 Å). New bonds among the surface's own atoms: 1 Si–N.", "reaction_energies_eV (negative is downhill)": [{"reaction": "N(surface) + 3 HCl(g) → 3 Cl(surface) + NH₃(g)", "mean_from_the_starting_surface": {"r²SCAN+rVV10": -6.64, "RPBE": -5.28, "rev-vdW-DF2": -5.92, "HSE06": -6.24}, "methods_on_its_sign": "they agree"}, {"reaction": "N(surface) + 3/2 Cl₂(g) → 3 Cl(surface) + 1/2 N₂(g)", "mean_from_the_starting_surface": {"r²SCAN+rVV10": -8.53, "RPBE": -7.2, "rev-vdW-DF2": -7.66, "HSE06": -8.07}, "methods_on_its_sign": "they agree"}], "the_modified_layer": {"about": "All in r²SCAN+rVV10, as means over each group. For the surface's own atoms, two numbers are the values before and after the modification. Bonds are judged by distance. A back bond joins two of the starting surface's atoms, other than H and terminal groups, and counts as broken once it's 25% longer or another atom has gone into it. ICOHP (more negative for a stronger covalent bond, and not a bond energy) and the bond order ICOBI come from our DFT code's own, still provisional projection, and compare only between bonds of the same elements. Bader's charges are left out where their basins are in doubt. Löwdin's depend on the projection, and show only trends.", "added_atoms": [{"atoms": "3 Cl, bonded to 1 Si", "height_over_those_Å": 1.72, "Bader_charge_e": -0.78, "Löwdin_charge_e": -0.2, "Cl–Si": {"length_Å": 2.028, "ICOHP_eV": -8.03, "ICOBI": 0.92}}], "lowest_and_highest_added_atom_over_the_starting_top_Å": [1.13, 1.36], "mean_distance_to_the_nearest_like_added_atom_Å": {"Cl": 5.02}, "the_surface's_atoms": [{"atoms": "3 Si, bonded to 1 Cl of the added atoms", "rise_Å": 0.36, "Bader_charge_e": [3.07, 3.16], "change_of_Löwdin_charge_e": -0.06, "back_bonds_an_atom": {"before": 3.7, "kept": 2.7, "broken": 0.7, "lost_in_the_exchange": 0.3, "new": {"N": 0.3}}, "kept_back_bonds": {"to": "N", "length_Å": [1.768, 1.734], "ICOHP_eV": [-7.76, -7.81], "ICOBI": [0.817, 0.787]}}], "broken_back_bonds_in_the_cell": 2}, "levels_eV": {"about": "The edges are the highest filled and lowest empty levels on the mesh, from the vacuum over the top face. The whole slab's are often states of its untreated back, so the upper half's take only levels with a third or more of their weight above about the starting slab's middle, and can jump by 1 eV or more as a level crosses that share. They are a thin slab's, which may be surface states, and aren't the bulk's ionisation energy or electron affinity.", "edges": {"r²SCAN+rVV10": {"before": {"whole_slab": [-6.38, -3.11], "upper_half": [-6.38, -3.11]}, "after": {"whole_slab": [-6.54, -3.39], "upper_half": [-6.54, -3.39]}}, "HSE06": {"before": {"whole_slab": [-6.97, -2.82], "upper_half": [-6.97, -2.82]}, "after": {"whole_slab": [-7.14, -3.1], "upper_half": [-7.14, -3.1]}}}, "rise_of_the_vacuum_level_over_the_held_atoms'_potential": {"r²SCAN+rVV10": 0.17, "RPBE": 0.18, "rev-vdW-DF2": 0.15, "HSE06": 0.19}}, "other_structures": {"others_that_r²SCAN+rVV10_relaxed_to_within_0.01_to_0.2_eV_a_cell": 3}, "structure": {"about": "Relaxed in r²SCAN+rVV10, in Cartesian Å, and without its 60 deepest atoms.", "cell": [[13.158, 0.0, 0.0], [-6.579, 11.395, 0.0], [0.0, 0.0, 27.0]], "added": ["Cl 1.97 9.33 10.85", "Cl 1.86 1.85 10.81", "Cl 7.21 8.54 10.62"], "others": ["N 2.78 4.47 9.46", "N 9.48 0.57 9.46", "Si 1.25 8.72 9.06", "Si 1.07 1.21 9.05", "N -1.58 6.38 9.05", "N 5.89 5.49 9.03", "Si 6.94 9.75 9.01", "N 8.28 3.10 8.98", "N -0.59 1.63 8.98", "N -5.01 10.92 8.92", "N -0.39 9.21 8.92", "N 5.25 10.29 8.91", "Si 11.09 0.46 8.91", "N 1.72 7.04 8.89", "Si 4.35 4.41 8.88", "Si 1.57 5.37 8.87", "Si 8.25 1.42 8.86", "N 5.45 3.04 8.75", "Si -1.51 7.94 8.69", "Si 6.95 4.19 8.61", "N 4.42 0.12 7.83", "N -2.19 3.85 7.73", "N 4.37 7.67 7.71", "Si -1.38 5.40 7.70", "Si 5.29 1.70 7.67", "N 6.98 1.12 7.64", "N 0.36 5.00 7.64", "Si -3.93 11.30 7.59", "Si 9.24 3.66 7.58", "N 1.99 1.52 7.58", "Si -1.18 10.09 7.56", "N 2.04 9.09 7.55", "Si 5.37 6.27 7.54", "Si 5.07 9.23 7.53", "Si -1.20 2.40 7.53", "N 6.78 8.89 7.52", "N 8.18 5.01 7.52", "Si 2.68 7.47 7.49", "N -2.33 8.75 7.46", "N 10.86 1.12 7.33", "N 4.20 5.05 7.29", "N -1.89 6.21 6.16", "N 4.71 2.42 6.15", "N -4.38 10.40 6.14", "N 8.77 7.55 6.13", "Si 7.76 8.96 6.13", "Si 8.02 5.99 6.12", "N -0.22 10.01 6.12", "N 8.78 2.76 6.11", "Si 1.51 2.24 6.11", "Si 1.51 9.82 6.10", "N -0.21 2.45 6.10", "N 6.34 6.29 6.10", "N 2.12 6.62 6.09", "Si -2.69 7.77 6.09", "Si 1.18 5.15 6.08", "N 4.59 10.01 6.08", "Si 7.78 1.35 6.07", "Si 3.91 3.99 6.05", "Si 10.45 0.19 6.03", "N 2.21 3.79 6.02", "N 2.19 11.37 6.01"]}, "beyond_DFT": {"method": "The RPA is exact exchange and the random-phase approximation's correlation on PBEsol's orbitals, in our DFT code, as single points without spin on the r²SCAN+rVV10 structures, and rSE adds renormalised single excitations. The slabs have one shifted k-point, or 2×2 where that needed a large correction, and 10 Å or more of vacuum, and the response a cutoff of 200 eV, with our DFT code's own corrections for the mesh and that cutoff. A 2×2 mesh moved three such energies by at most 2%, and six with large corrections by 1 to 22% (about 0.02 eV at most). 400 eV moved three on Si(100) by about 1%. These values haven't been checked against measurements.", "k_mesh": "1×1", "reaction": "N(surface) + 3 HCl(g) → 3 Cl(surface) + NH₃(g)", "mean_from_the_starting_surface_eV": {"RPA": -6.33, "RPA+rSE": -6.12}}, "second_code": {"method": "r²SCAN+rVV10 single points on the same structures, in our DFT code and in VASP (600 eV), in eV. Both use one k-point, so they compare the codes and aren't converged values.", "N(surface) + 3 HCl(g) → 3 Cl(surface) + NH₃(g)": {"our DFT code": -6.64, "VASP": -6.66}}, "run_times": ["r²SCAN+rVV10 relaxation of the starting surface in our DFT code, with other functionals' single points, 2 runs (123 atoms): 472 to 1,099 s each on 16 vCPUs (AMD EPYC, Intel Xeon).", "r²SCAN+rVV10 relaxations of a gas in our DFT code, with other functionals' single points, 4 runs (2 to 4 atoms): 56 to 291 s each on 8 vCPUs (AMD EPYC).", "relaxations with the treatment undone, on the learned potential PET-MAD-S (1.6): 225 s on 16 vCPUs (AMD EPYC).", "HSE06 single points in our DFT code, from r²SCAN+rVV10's states, 2 runs (123 to 125 atoms): 32 to 36 s each on one H100.", "basin hopping on the learned potentials PET-MAD-XS and PET-MAD-S (1.6), 3 runs (125 atoms): 1,285 to 1,428 s each on 16 vCPUs (AMD EPYC, Intel Xeon).", "r²SCAN+rVV10 relaxations of a coverage's candidates in our DFT code, with other functionals' single points (125 atoms): 1,576 s on 16 vCPUs (AMD EPYC).", "relaxations with a learned potential, and not DFT (125 atoms): 1 s on one shared H100.", "a look for atoms to remove, on the learned potential PET-MAD-S (1.6): 2 s on 16 vCPUs (AMD EPYC).", "single point with r²SCAN+rVV10 in our DFT code, 2 runs (123 to 125 atoms): 103 s each on 16 vCPUs (AMD EPYC, Intel Xeon).", "the RPA on PBEsol's orbitals, in our DFT code, 3 runs (2 to 125 atoms): 12 to 66 s each on one H100.", "the RPA on PBEsol's orbitals, in our DFT code (4 atoms): 11 s on one H200."]}